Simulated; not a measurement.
{"formula": "Ca2AgZn3Al4", "space_group": "P-4m2", "property": "plasma frequency and Fermi velocity", "method": {"name": "r²SCAN", "program": "The DFT code and BoltzTraP2 26.3.1", "known_error": "In our tests on 28 metals, its plasma frequencies missed the measured ones by 13% in the median and were mostly too high, most of all in the magnets Fe and FeSn, at 1.7 and 2.6 times the measured."}, "notes": ["BoltzTraP2 interpolated the bands from 693 irreducible k-points. The sums over the Fermi surface are at 300 K, without spin–orbit coupling. The plasma frequency is Drude's, unscreened. All electrons are taken to have one mean free path λ, which isn't calculated. Correlations that make electrons heavier are left out."], "values": {"plasma_frequency_eV": 5.87, "rms_fermi_velocity_1e5_m_per_s": 8.42, "resistivity_times_mean_free_path_1e-16_ohm_m2": 12.4, "lowest_plasma_frequency_eV": 5.42, "highest_plasma_frequency_eV": 6.09, "resistivity_times_mean_free_path_along_best_axis_1e-16_ohm_m2": 11.3, "resistivity_times_mean_free_path_along_worst_axis_1e-16_ohm_m2": 15.2}, "structure": {"cell": {"a": 4.202, "c": 11.061}, "sites": [["Ca", "2g", 0, 0.5, 0.2517], ["Ag", "1a", 0, 0, 0], ["Zn", "1b", 0.5, 0.5, 0], ["Zn", "2g", 0, 0.5, 0.6378], ["Al", "1c", 0.5, 0.5, 0.5], ["Al", "1d", 0, 0, 0.5], ["Al", "2g", 0, 0.5, 0.864]], "relaxed_in": "r²SCAN", "starting_structure": "a calculated one from the Alexandria database"}, "ground_state": {"method": "r²SCAN", "program": "dft", "energy_above_hull_meV_per_atom": 49, "magnetic_order": "none"}, "notes_on_the_results": {"notes": ["The plasma frequency is 6.09 eV in the ab plane and 5.42 along c, with a root mean square of 5.87. On their own k-mesh, these sums have 0.36 states per eV and atom at the Fermi level.", "The resistivity times λ is 11.3 × 10⁻¹⁶ Ω m² in the ab plane and 15.2 along c, with a harmonic mean of 12.4."]}, "run_times": {"this_property": ["r²SCAN single point with band energies (10 atoms, 256 k-points, bands at 50 k-points): 18 s on 4 vCPUs (AMD EPYC).", "r²SCAN single point with band energies, 6 runs (10 atoms, 256 k-points): from 11 s (bands at 115 k-points) to 21 s (bands at 320 k-points) on 16 vCPUs (AMD EPYC), summing to 87 s.", "BoltzTraP2, band interpolation and Boltzmann transport, 4 runs (10 atoms, 7 bands): from 8 s (50 irreducible k-points) to 13 s (693 irreducible k-points) on 4 vCPUs (Intel Xeon), summing to 40 s.", "Together these used 27 vCPU-minutes."]}}